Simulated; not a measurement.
{"material": "amorphous Zr₅₄Ni₂₁Cu₁₇Si₈", "nominal_atomic_percent": {"Cu": 17.0, "Ni": 21.0, "Si": 8.0, "Zr": 54.0}, "how_its_cells_were_made": "The learned potential PET-MAD-S 1.6 cooled 6 melts of about 100 atoms (starting temperature 2100 to 2600 K) at 23 to 28 K/ps, with its pressure corrected to DFT's, to 45% of their starting temperature, and then to 300 K in a few ps. VASP, in r²SCAN at one k-point, without spin, then relaxed each glass's atoms and volume at 0 K. So fast a quench leaves more disorder than a real glass has, and the composition may really crystallise or unmix.", "cell": "Number 5 of 6. One cell's values scatter about the glass's.", "atoms_in_the_cell": {"Cu": 16, "Ni": 20, "Si": 8, "Zr": 52}, "structure": {"method": "A learned potential's quench, relaxed in r²SCAN by VASP.", "cubic_cell_side_angstrom": 11.928, "positions_angstrom": {"Cu": [[0.48, 7.83, 0.46], [5.24, 5.91, 8.39], [6.41, 6.66, 1.61], [5.35, 5.81, 4.85], [6.41, 3.84, 8.73], [1.15, 7.33, 7.9], [1.19, 8.37, 10.25], [7.82, 8.4, 2.61], [3.39, 2.36, 2.26], [6.73, 10.72, 7.98], [11.2, 9.06, 2.14], [3.89, 3.81, 9.45], [4.59, 4.15, 7.03], [6.35, 10.7, 2.4], [3.91, 10.66, 3.25], [1.57, 3.33, 10.08]], "Ni": [[1.97, 11.69, 2.0], [3.37, 9.67, 1.07], [2.63, 11.22, 11.26], [7.13, 5.4, 6.74], [3.22, 0.04, 7.22], [8.01, 7.39, 11.44], [0.47, 1.81, 3.05], [9.93, 11.79, 11.27], [10.12, 1.64, 6.25], [10.12, 9.06, 11.89], [6.79, 11.52, 0.02], [4.62, 1.81, 5.72], [9.89, 5.22, 10.88], [9.2, 3.79, 4.95], [7.94, 3.4, 10.42], [2.28, 5.13, 7.42], [11.12, 10.05, 9.79], [0.35, 6.7, 2.55], [4.53, 9.6, 7.45], [3.35, 1.32, 9.98]], "Si": [[3.11, 4.35, 0.06], [10.75, 5.59, 3.98], [11.54, 2.35, 8.1], [10.74, 0.96, 1.41], [7.76, 3.36, 2.94], [3.23, 6.36, 3.71], [3.48, 8.9, 10.87], [10.01, 11.15, 5.84]], "Zr": [[8.03, 6.16, 9.16], [7.84, 10.27, 4.51], [11.62, 9.35, 7.25], [5.16, 11.03, 5.61], [2.35, 9.97, 8.58], [0.28, 10.69, 0.26], [11.83, 5.01, 8.53], [5.96, 1.25, 3.36], [2.21, 9.82, 5.55], [3.22, 3.91, 4.85], [10.04, 0.04, 8.53], [1.46, 4.48, 2.64], [4.38, 0.16, 1.0], [5.31, 2.57, 11.31], [0.42, 5.17, 11.77], [9.91, 6.29, 6.57], [7.94, 4.69, 0.53], [5.47, 5.7, 11.16], [3.7, 7.22, 6.57], [2.74, 6.27, 9.78], [5.2, 1.58, 8.09], [10.49, 2.55, 10.79], [5.9, 8.95, 0.42], [1.85, 8.75, 2.95], [11.81, 11.2, 3.66], [7.59, 0.99, 9.72], [9.0, 3.44, 7.75], [1.44, 1.93, 0.5], [5.71, 8.28, 9.26], [8.05, 1.6, 0.89], [5.11, 4.38, 2.28], [9.95, 6.85, 1.37], [8.01, 5.97, 3.84], [8.8, 9.15, 7.49], [0.56, 0.33, 6.47], [3.15, 6.96, 0.99], [10.62, 7.54, 9.93], [10.44, 3.65, 2.03], [2.35, 2.54, 7.52], [10.32, 8.33, 4.5], [4.94, 11.1, 9.99], [6.66, 7.91, 6.18], [9.3, 1.27, 3.85], [0.91, 0.49, 9.64], [8.22, 9.9, 10.4], [6.59, 3.42, 5.39], [11.84, 3.37, 5.39], [9.03, 10.63, 1.6], [0.99, 6.38, 5.43], [5.18, 8.32, 3.53], [2.6, 0.86, 4.33], [7.68, 0.75, 6.4]]}}, "density": {"method": "The volume that VASP's r²SCAN gave after the learned potential's quench.", "known_error": "Against 31 measured amorphous metals it was 3% high on average, and its root-mean-square error in a change was 9%.", "g_per_cm3": 7.0}, "resistivity": {"method": "Calculated by the Kubo–Greenwood formula, in r²SCAN without spin, by our plane-wave PAW DFT code, at 500 eV on a shifted 3×3×3 mesh. The formula's delta function is broadened to a half-width of 0.1 eV at 1/e of its height. The conductivity is averaged over the axes. The structure is VASP's relaxed one, with no thermal motion, so the temperature enters only by the Fermi function. Spin–orbit coupling, localisation beyond the cell, and a real sample's impurities, voids and surfaces are left out.", "known_error": "It narrowly missed our bar on 93 measured amorphous metals with under 40% of Mn, Fe and Co. It was about 10% low on average, and the root-mean-square error of the logarithm was 26% (32% among films), against 53% for one constant. By a split made afterwards, the 71 that are based on transition metals give 21% against 28%, with 83% of clearly different pairs in the right order, where our bar is 85%. All ten that measure over 300 µΩ cm came out at 0.4 to 0.7 of that. Only one of the 93 held nitrogen, and none was a boride or phosphide of an early transition metal.", "at_300_k_microohm_cm": 174.0, "at_other_broadenings_microohm_cm": {"0.05 eV": 178.0, "0.2 eV": 174.0, "0.4 eV": 174.0}, "notes_on_the_results": {"cautions": ["Among the checked alloys that were calculated at 100 to 200 µΩ cm, one constant did as well as this method (22%), so a small difference from another such alloy may not be real."]}}, "density_of_states": {"method": "Our sums over the same levels, in r²SCAN without spin, by our plane-wave PAW DFT code, each broadened by exp(−x²/s²) with s = 0.15 eV, and counting both spins.", "known_error": "It wasn't checked against measurements. A measured Sommerfeld coefficient is larger than the bare one, by the electrons' coupling to vibrations and spins.", "at_the_fermi_level_per_ev_and_atom": 0.83}, "run_times": ["r²SCAN ground state and Kubo–Greenwood sums in our DFT code (96 atoms): 330 s on 16 vCPUs (AMD EPYC)."]}